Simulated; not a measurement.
{"formula": "Ba3NiAu", "space_group": "C2/m", "property": "Mössbauer parameters", "of": {"nucleus": "197Au"}, "method": {"name": "r²SCAN+rVV10", "program": "dft", "known_error": "Those of linear gold(I) were 11 to 38% too small, and those of square-planar gold(III) up to 1.9 mm/s off, most of all where the measured one is near zero. These runs use the DFT code's usual PAW data, as the ground state did."}, "notes": ["The hyperfine field rests on the calculated magnetic order, leaves out its orbital and dipolar parts, which can be as large, and isn't given as a value. It has hardly been tested at this nucleus, and may be several times off.", "Spin–orbit coupling is left out, which can move the gradients at and beside Au. In our tests it moved some heavy elements' by next to nothing, and Bi's in Bi₂Se₃ by over half.", "The gradients are those of the magnetic state, whose order, uneven filling of the orbitals or slight distortion can give a site a gradient or an asymmetry that the structure's symmetry forbids.", "The line was fitted to shifts from −1.47 to +2.45 mm/s, so one outside that range may be further off."], "caution": "The crystal's structure or ground state is in some doubt; see the notes after the results.", "values": {"sites": {"Au": {"isomer_shift_mm_per_s": null, "quadrupole_splitting_mm_per_s": 0.86, "Vzz_1e21_V_per_m2": 8.05, "asymmetry": 0.24, "Vzz_axis": "at 62° to its shortest bond (to Au)", "contact_hyperfine_field_T": null}}}, "structure": {"cell": {"a": 18.977, "b": 4.259, "c": 9.954, "beta": 102.11}, "sites": [["Ba", "4i", 0.0594, 0, 0.3579], ["Ba", "4i", 0.2197, 0, 0.7109], ["Ba", "4i", 0.3949, 0, 0.043], ["Ni", "4i", 0.2373, 0, 0.0253], ["Au", "4i", 0.4256, 0, 0.3821]], "relaxed_in": "r²SCAN+rVV10", "starting_structure": "a calculated one from the Alexandria database"}, "ground_state": {"method": "r²SCAN+rVV10", "program": "dft", "energy_above_hull_meV_per_atom": 45, "magnetic_order": "antiferromagnetic"}, "notes_on_the_results": {"notes": ["The parameters are for atoms at rest. Velocities are for the γ ray of 77.3 keV. The splitting has the sign of eQVzz, for the ground level's tabulated quadrupole moment Q of +547 mb (Stone, IAEA, INDC(NDS)-0833, 2021).", "At Au the isomer shift comes out as +7.60 mm/s.", "At Au the calculation gives a contact hyperfine field of size 14.8 T.", "The isomer shift is against a source in Pt, from the density at the nucleus by a straight line that is fitted to the measured shifts of 12 sites. It misses those by nearly a fifth of their range, so the shift isn't given as a value.", "The remaining notes are on the crystal's structure and ground state.", "DFT often gives a metal weak moments that the real one lacks, so this one's may not be real."]}, "run_times": {"this_property": ["r²SCAN+rVV10 single point with electric field gradients (20 atoms, 300 k-points, spin-polarised): 7.0 min on 16 vCPUs (Intel Xeon).", "r²SCAN+rVV10 single point with electric field gradients on a coarser k-mesh as a check (20 atoms, 144 k-points, spin-polarised): 2.6 min on 16 vCPUs (Intel Xeon).", "Together these used 2.6 vCPU-hours."]}}